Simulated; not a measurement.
{"step": "Ta(NH2)Br4* → Ta(HBr)(NH)Br3*", "face": "ε-TaN(10-11)", "about": "Part of a network of reactions for the thermal atomic layer deposition of TaN on itself. The slab was cut from the crystal at rev-vdW-DF2's lattice (a = 5.210, c = 2.913 Å), and is 9.2 Å thick, with its lowest 58% of atoms held and N outermost. In rev-vdW-DF2 it had the lowest surface energy of 12 endings with the film's own formula, of 4 low-index faces that aren't polar, each in its smallest cell. In rev-vdW-DF2's tests of this slab with Cl, CO and an adatom, a finer k-mesh than the energies' moved an energy of adsorption by up to 0.02 eV (0.7%), a wider cell (where the site was the same) by 0.006 eV (0.3%), and more held layers by 0.03 eV (1.1%), where the percentages are of those energies' mean size. Vibrations are taken on a rigid slab, so by the reduced mass the stretch of a bond to one of its N, other than H's, can be a quarter or more too low. The film is taken to be this form of the crystal, though it may grow in another, or be amorphous.", "method": "Plane-wave PAW DFT in our DFT code. rev-vdW-DF2 made the structures and vibrations, from starts that learned potentials proposed, and r²SCAN+rVV10, optB88-vdW and RPBE are single points on those structures. optB88-vdW is close kin to rev-vdW-DF2, so their agreement shows little, and RPBE has no dispersion, so it binds large fragments too weakly. A star marks what is adsorbed. Each fragment is alone in its cell on a clean face, where a film that grows is crowded and rough. Energies are electronic, with no zero-point energy unless they say so. The slab is Ta48N48, with its lowest 56 atoms held, in a cell of 1.12 nm² by 27.5 Å, with a dipole correction. Its k-mesh is 2×2 shifted for structures and 3×3 shifted for energies, which are extrapolated from a Gaussian smearing of 0.2 eV. Each energy had a search for lower electronic states. rev-vdW-DF2's also tested for a magnet, and the other methods have spin only where it found one. Wavenumbers are with the slab held still, so by the reduced mass the stretch of a bond to one of its atoms is too low, by up to about half where that atom is much the lighter. Reactants and products are each at their lowest found, and apart, from runs that aren't among those timed here. Atoms count as bonded within 1.22 times the sum of their covalent radii plus 0.1 Å, and hollows of different stacking aren't told apart.", "search": "The learned potential PET-MAD began 36 scans and 80 guesses with the bonds half made, and refined the lowest, which it also tried at 24 other places. Another learned potential climbed from 32 copies of the lowest tops. DFT tried 1 of the lowest paths, and a lower one may exist. Moves between sites and conformers are taken to be faster than the step. One calculator jumped between all these structures, which is the likely cause of any warning on its trajectory's energy.", "known_errors": ["Against 15 barriers of small molecules on Ru, Rh, Ir and NiAl, derived from measurements (three are those of functionals that match molecular beams, one of them RPBE), the mean absolute error was 0.41 eV (46% of the mean size) in rev-vdW-DF2, 0.50 (55%) in r²SCAN+rVV10, 0.35 (39%) in optB88-vdW and 0.16 (18%) in RPBE. On average rev-vdW-DF2 put the 7 from the gas 0.56 eV (77%) too low, the 5 splittings on the surface 0.29 eV (31%) too low and the 3 recombinations 0.28 eV (22%) too high. In rev-vdW-DF2, 29 differences between them of over 0.2 eV (0.87 on average) were 58% off, and 86% had the right sign. So rev-vdW-DF2 missed our pass mark (0.2 eV and 25%, with differences under 50% off and 85% right in sign). RPBE met it. Trends between faces are barely tested. No measured case had a halogen, a precursor or a large ligand, or was on Mo or a silicide.", "In all 26 whole reactions that were checked against tabulated enthalpies (of metal halides, carbonyls and RuO₄), all four methods put the way from the gaseous precursor to the film too far uphill, by a mean 1.6 to 1.9 eV a molecule (47% to 57% of the mean size). Their spread doesn't show this error, and how it's shared among the steps is unknown.", "A random 162 steps were searched again on PET-MAD alone, about three times as hard and from another seed. In rev-vdW-DF2 its top was over 0.1 eV lower (about 14% of a typical barrier) in 24, and that much higher in 11. Only 10 of the lower ones were converged saddles that lead to the products, and those were at most 0.5 eV lower.", "As a test of the program alone, VASP made r²SCAN+rVV10 single points on the same structures for 1099 steps of smaller fragments without spin. Its barriers differed from our DFT code's by a mean 0.004 eV (0.6% of their mean size), and by at most 0.03."], "outcome": "On the lowest proposed path DFT couldn't converge this step's saddle, so the barrier is only an estimate, which may be too high or too low. The top is no stationary point: DFT relaxed it with its reacting coordinates held where PET-MAD's path was highest, and with springs on any other bond within the adsorbate that was about to part. ", "in_rev-vdW-DF2": {"apart": {"Ta(HBr)(NH)Br3*": "Ta to 1 N and 2 Ta; Br to 1 Ta (×3); N to 2 Ta"}, "at_the_top": {"bonds_to_the_slab_Å": {"Ta1–N(s)": [2.2], "Ta1–Ta(s)": [2.9, 3.03, 3.3, 3.54], "Br3–Ta(s)": [2.6], "Br5–Ta(s)": [2.59], "N6–Ta(s)": [2.05]}, "own_bonds_Å": {"Ta1–Br2": 2.52, "Ta1–Br3": 2.68, "Ta1–Br4": 3.1, "Ta1–Br5": 2.86, "Ta1–N6": 2.04, "N6–H7": 1.03, "Br4–H8": 1.53}, "bader_charge_e": -0.93, "bader_charges_e": {"Ta1": 1.64, "Br2": -0.54, "Br3": -0.52, "Br4": -0.29, "Br5": -0.53, "N6": -1.34, "H7": 0.39, "H8": 0.25}, "work_function_eV": {"clean": 4.28, "with_it": 4.92}, "d_band_centre_of_the_bonded_atoms_when_clean_eV": 0.9, "largest_move_of_a_slab_atom_Å": 0.25, "wavenumbers_cm-1": "120i 25 40 44 53 67 78 91 97 110 131 142 172 186 211 256 341 546 563 590 731 1016 1551 3330", "structure_Å": "Ta1 0.00 0.00 1.47; Br2 2.20 0.38 2.65; Br3 -0.72 -2.52 2.04; Br4 -1.33 0.03 4.27; Br5 -0.38 2.76 2.13; N6 -1.99 0.42 1.32; H7 -2.51 1.18 1.76; H8 -1.93 -0.02 2.87; Ta(s) 0.88 0.39 -1.26; Ta(s) -2.49 0.28 -0.66; Ta(s) -0.39 -2.25 -0.53; Ta(s) -0.32 2.95 -0.45; N(s) 1.26 -1.16 0.09"}}, "notes": ["Ta(NH2)Br4* has no energy, as it relaxed to Ta(NH2)Br2* + 2 Br*."], "run_times": ["a search for a fragment's poses with the learned potential PET-MAD (104 atoms): 996 s on 16 vCPUs (AMD EPYC).", "a search for a step's saddles with the learned potential PET-MAD (104 atoms): 4,210 s on 16 vCPUs (AMD EPYC).", "rev-vdW-DF2 search for a saddle and its ends in our DFT code, with the learned potential PET-MAD choosing the steps (104 atoms): 2,652 s on 16 vCPUs (AMD EPYC).", "rev-vdW-DF2 relaxation of a slab in our DFT code (96 atoms): 72 s on 16 vCPUs (AMD EPYC).", "rev-vdW-DF2 single point on a slab in our DFT code, with a search for lower electronic states, 3 runs (96 to 104 atoms): 88 to 833 s each on 16 vCPUs (AMD EPYC, Intel Xeon).", "r²SCAN+rVV10 single point on a slab in our DFT code, with a search for lower electronic states, 2 runs (96 to 104 atoms): 280 to 338 s each on 16 vCPUs (AMD EPYC).", "optB88-vdW single point on a slab in our DFT code, with a search for lower electronic states, 2 runs (96 to 104 atoms): 127 to 474 s each on 16 vCPUs (Intel Xeon).", "RPBE single point on a slab in our DFT code, with a search for lower electronic states, 2 runs (96 to 104 atoms): 100 to 103 s each on 16 vCPUs (AMD EPYC, Intel Xeon).", "searches for saddles and their ends with a learned potential, and not DFT (104 atoms): 26 s on one shared H100.", "rev-vdW-DF2 force constants of an adsorbate by finite differences in our DFT code, 2 runs (104 atoms): 905 to 973 s each on 16 vCPUs (AMD EPYC, Intel Xeon)."]}